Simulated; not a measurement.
{"formula": "LaNiAu", "space_group": "P2_1/c", "property": "orbital make-up of the electronic states", "method": {"name": "r²SCAN, with Löwdin's projections of the states", "program": "our DFT code", "known_error": "In our tests on 61 crystals, our DFT code and VASP agreed within 0.05 eV on a centre and 1 point on a share nine times in ten, but another choice of orbitals often changes a share by 10 to 60% of itself, and typically moves a centre by 0.1 eV, or by 0.3 for an early metal's d and 0.7 for a metal's p."}, "notes": ["Our DFT code projects the states on free atoms' orbitals, made orthogonal by Löwdin's method, and our own script averages over energy, so counts and shares are approximate.", "A shell's centre is the mean energy of the middle 80% of its filled states, over all its element's atoms, and its marks are the means around their 10% and 90% points. Its count includes its share of the bonds, so a formally empty shell has one too.", "Energies are from the Fermi level, and states are counted down to −12 eV, or −17 for La 5d. A shell may have gaps between its marks, so its centre is a mean and needn't be a level. Weight in a distant band can pull a mark far out, and the centre too.", "Densities of states are of both spins, and are converged to about 5%, except beside narrow peaks and in dips. Those at the Fermi level are averaged over about 0.1 eV, so beside a steep edge they take in its tail.", "The rest of the states lies in shells that aren't named, such as most elements' outer s, or in no orbital, as between the atoms. Most metals' empty p shells aren't projected on, so their neighbours' counts and shares take in part of that weight.", "The d shell of La is wide enough to take in part of the neighbours' states, so its weight in the filled states and at the Fermi level can be too high.", "The f shell of La is empty in the free atom, so its count is mixed in from other states, and its weight in the filled states and at the Fermi level depends much on the projection.", "These states are calculated without spin–orbit coupling, which would split Au 5d."], "values": {"filled_shells": {"La 5d": {"electrons_per_atom": 2.3, "centre_eV": -2.58, "lower_mark_eV": -5.6, "upper_mark_eV": -0.4}, "La 4f": {"electrons_per_atom": 0.2, "centre_eV": -2.02, "lower_mark_eV": -5.1, "upper_mark_eV": -0.4}, "Ni 3d": {"electrons_per_atom": 8.9, "centre_eV": -1.64, "lower_mark_eV": -2.7, "upper_mark_eV": -0.8}, "Au 5d": {"electrons_per_atom": 9.6, "centre_eV": -4.98, "lower_mark_eV": -5.8, "upper_mark_eV": -3.6}}, "states_at_the_fermi_level_per_eV_per_atom": 0.59, "mean_states_per_eV_per_atom_in_ranges_from_the_fermi_level": {"−1.5 to 0 eV": 1.15, "−0.3 to 0 eV": 0.56, "0 to 0.3 eV": 0.71, "0 to 1.5 eV": 0.75}, "shares_at_the_fermi_level_percent": {"La 5d": 41, "Ni 3d": 26, "La 4f": 5, "Au 5d": 3, "the rest": 25}, "states_at_the_fermi_level_per_eV_per_atom_of_its_element": {"La 5d": 0.72, "La 4f": 0.084, "Ni 3d": 0.46, "Au 5d": 0.06}}, "structure": {"cell": {"a": 6.3, "b": 5.517, "c": 7.664, "beta": 111.75}, "sites": [["La", "4e", 0.1943, 0.1093, 0.3754], ["Ni", "4e", 0.1718, 0.6138, 0.5286], ["Au", "4e", 0.4045, 0.5938, 0.3004]], "relaxed_in": "r²SCAN", "starting_structure": "a calculated one from the Alexandria database"}, "ground_state": {"method": "r²SCAN", "program": "our DFT code", "energy_above_hull_meV_per_atom": 68, "magnetic_order": "none"}, "notes_on_the_results": {"notes": ["Within 1.5 eV of the Fermi level the density of states, per eV and atom and averaged over about 0.1 eV, is highest (2.40) at the lower end of that range. Within 1.5 eV of the Fermi level it is lowest (0.48) at +0.95 eV."]}, "run_times": {"this_property": ["Our DFT code, r²SCAN single point with density of states (12 atoms, 210 k-points, 1,188-point k-mesh for the density of states): 2.3 min on 16 vCPUs (Intel Xeon)."]}}